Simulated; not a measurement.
{"formula": "CuCdAlTe3", "space_group": "Cm", "property": "second-order optical susceptibility", "method": {"name": "r²SCAN perturbation theory to third order, for the electrons at low frequency with the ions held, on the structure from r²SCAN+rVV10", "program": "The DFT code, with our own scripts for the figures over directions", "known_error": "In our tests on CdTe, ZnGeP₂, GaAs and ZnO, whose gaps in r²SCAN are under 1.5 eV, the largest entries were 1.2, 1.2, 1.35 and 3.2 times those measured with infrared light (ZnO's by Zu et al., arXiv:2304.14532), and a smaller entry was far rougher."}, "notes": ["The response has local fields but no excitons, and keeps r²SCAN's own gap, which is about 1.0 eV on its k-mesh, though a mesh can miss the band edges.", "d is half of χ⁽²⁾, in Voigt's notation with x along a, y along b and z normal to both. Symmetry, and Kleinman's at low frequency, gives the entries that aren't listed, and all change sign in the inverted crystal.", "A powder's d is Kurtz and Perry's root mean square over orientations, which ignores phase matching. The largest d is a size, without its sign.", "Copper's filled 3d levels lie too high in r²SCAN, which often makes the gap far too narrow, so the electrons' response may be several times too large.", "The values leave out spin–orbit coupling.", "The remaining notes are on the crystal's structure and ground state.", "r²SCAN+rVV10 puts Cu's and Ag's filled d levels too high, so such a compound's gap is typically 0.6 to 1.1 eV too narrow, and can close."], "structure": {"cell": {"a": 14.451, "b": 4.342, "c": 6.21, "beta": 115.33}, "sites": [["Cu", "2a", 0, 0, 0], ["Cd", "2a", 0.3326, 0, 0.3168], ["Al", "2a", 0.6598, 0, 0.6341], ["Te", "2a", 0.1513, 0, 0.8802], ["Te", "2a", 0.5046, 0, 0.2199], ["Te", "2a", 0.8347, 0, 0.606]], "relaxed_in": "r²SCAN+rVV10", "starting_structure": "a calculated one, made by putting other elements into a structure from the Materials Project or the Crystallography Open Database and relaxing it with the learned potential PET-OMat"}, "values": {"powder_d_pm_per_V": 49.2, "largest_d_with_pump_and_harmonic_polarised_alike_pm_per_V": 78.7, "light_polarised_for_that_d": "at θ = 21° from z and φ = 0° from x", "d_pm_per_V": {"d11": 76.2, "d33": -52.8, "d13": -40.6, "d12": -36.5, "d32": 28.1, "d31": -3.35}, "refractive_indices_for_light_polarised": {"along b": 2.858, "at θ = 54° from z and φ = 0° from x": 2.914, "at θ = 36° from z and φ = 180° from x": 2.932}, "miller_ratio_pm_per_V": 0.121}, "ground_state": {"method": "r²SCAN+rVV10", "program": "dft", "energy_above_hull_meV_per_atom": 16, "magnetic_order": "none"}, "notes_on_the_results": {"notes": ["Miller's ratio is the powder's d over the cube of the mean linear susceptibility. The run bounds its own numerical error at 0.11 pm/V in an entry of d."]}, "run_times": {"this_property": ["r²SCAN DFPT Raman tensors and χ⁽²⁾ with their ground state (6 atoms, 48 k-points, 384-point k-mesh for the density and further k-points of its own for the field's response): 11 min on 16 vCPUs (AMD EPYC)."]}}